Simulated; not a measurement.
{"formula": "Ga2S3", "space_group": "P6_122", "property": "spin–orbit splittings at the band edges", "method": {"name": "r²SCAN with spin–orbit coupling", "program": "dft", "known_error": "In our tests on 11 semiconductors with no atom heavier than tellurium, r²SCAN's split-off energies were typically 5% under the measured ones (in Carrier and Wei, arXiv:cond-mat/0403409), while its gaps are usually too narrow, and its spin splittings have had only one test against measurement (Sakano et al., arXiv:1205.3005)."}, "notes": ["The bands, and so the gap, were made self-consistent with spin–orbit coupling, with no atom moved.", "The remaining notes are on the crystal's structure and ground state.", "The gap in r²SCAN is typically 20 to 30% too narrow, by our tests."], "caution": "The crystal's structure or ground state is in some doubt; see the notes after the results.", "values": {"r²SCAN_gap_without_the_coupling_eV": 2.41, "r²SCAN_gap_with_the_coupling_eV": 2.41, "valence_top_at": "Γ", "conduction_bottom_at": "Γ", "valence_spin_splitting_meV": 0, "valence_spin_splitting_coefficient_α_eV_Å": "under 0.05", "conduction_spin_splitting_meV": 0, "conduction_spin_splitting_coefficient_α_eV_Å": "under 0.05"}, "measured": ["Measured on Ga2S3 (Cc): band gap 3.2 eV.", "Measured on Ga2S3 (Cc): band gap 3.4 eV.", "Measured on Ga2S3 (α, monoclinic, Cc): optical gap 3.44 eV."], "structure": {"cell": {"a": 6.423, "c": 18.436}, "sites": [["Ga", "12c", 0.0068, 0.3142, 0.0269], ["S", "6a", 0.6528, 0, 0], ["S", "12c", 0.0338, 0.3473, 0.1546]], "relaxed_in": "r²SCAN", "starting_structure": "a guess, made by putting other elements into another crystal's structure, and relaxing or resizing it with learned potentials"}, "ground_state": {"method": "r²SCAN", "program": "dft", "energy_above_hull_meV_per_atom": 29, "magnetic_order": "none"}, "notes_on_the_results": {"notes": ["Without the coupling, neither edge is a threefold level that lies clear of the other bands, so no split-off energy is given.", "Spins at the valence edge: the band's two branches lie within 1 meV of each other. Near Γ they have no splitting that is linear in k, or one with a coefficient under 0.05 eV Å.", "Spins at the conduction edge: the band's two branches lie within 1 meV of each other. Near Γ they have no splitting that is linear in k, or one with a coefficient under 0.05 eV Å. The fit gives about 0.007, which is too small to be resolved here.", "The remaining notes are on the crystal's structure and ground state.", "The crystal's relaxation moved far from the starting structure.", "The crystal's relaxation began in space group P6_1 with 30 atoms in the primitive cell, and ended within 0.03 Å of the higher symmetry of space group P6_122.", "The crystal lies 29 meV per atom above another structure of this formula, a measured one (COD 8101056) in space group Cc."]}, "run_times": {"this_property": ["r²SCAN+SOC single point with band energies (30 atoms, 32 k-points, with a search for the band edges over many further k-points): 1.8 min on 16 vCPUs (AMD EPYC)."]}}